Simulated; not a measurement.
{"formula": "Au3In2Sb", "space_group": "Immm", "property": "relaxed structure and formation energy", "method": {"name": "r²SCAN", "program": "dft", "known_error": "On alloys and other crystals with few anions or none in our tests, it missed measured formation enthalpies by 0.05 eV per atom and volumes by 1.5% on average. Its competing phases and elements may have used any of our builds. Put on one zero, their energies agreed within 0.13 meV per atom in nine of ten, but about one magnetic run in fifty ended in another state."}, "notes": ["A learned potential took the relaxation's first steps, and DFT finished it. No distortion of lower symmetry was looked for, except any that an order of spins or orbitals brings, so the crystal may be unstable against one.", "The values with spin–orbit coupling rest on a further run, with no atom moved. All the others leave it out.", "The hull is built from a list of measured and predicted phases of these elements, in the same method. Most of those were relaxed by a learned potential and then loosely by DFT, which in a few left the potential's cell as it was.", "In our tests the cohesive energies of 22 transition metals missed by 0.4 eV per atom on average, and a compound carries its elements' errors in proportion.", "The states at the Fermi level are averaged over about 0.1 eV.", "A label such as Au1 counts that element's sites, in the structure's order.", "The formation energy is relative to fcc Au, tetragonal In and rhombohedral Sb."], "structure": {"cell": {"a": 4.01, "b": 5.687, "c": 12.105}, "sites": [["Au", "2a", 0, 0, 0], ["Au", "4i", 0, 0, 0.3337], ["In", "4j", 0.5, 0, 0.17], ["Sb", "2d", 0.5, 0, 0.5]], "relaxed_in": "r²SCAN", "before_relaxation": {"source": "a calculated one from the Alexandria database", "space_group": "C2/m", "cell": {"a": 12.862, "b": 5.816, "c": 4.007, "beta": 107.5}, "sites": [["Au", "2a", 0, 0, 0], ["Au", "4i", 0.3344, 0, 0.3367], ["In", "4i", 0.169, 0, 0.6703], ["Sb", "2b", 0, 0.5, 0]]}}, "values": {"formation_energy_eV_per_atom": -0.151, "energy_above_hull_meV_per_atom": 54, "cohesive_energy_eV_per_atom": 3.09, "band_gap_eV": 0.0, "states_at_fermi_level_per_eV_per_atom": 0.38, "unenhanced_sommerfeld_coefficient_mJ_per_K2_per_mol_of_atoms": 0.89, "density_g_per_cm3": 11.34, "volume_Å3_per_atom": 23.0, "magnetic_order": "none", "formation_energy_with_spin_orbit_eV_per_atom": -0.146, "band_gap_with_spin_orbit_eV": 0.0, "states_at_fermi_level_with_spin_orbit_per_eV_per_atom": 0.39, "dimensions_of_bonding": 3, "is_polar": false, "nearest_neighbours_Å": {"Au–In": 2.82, "Au–Sb": 2.84}, "neighbours": {"Au1": "2 Sb at 2.84 Å and 4 In at 2.87 Å", "Au2": "4 In (2 at 2.82 and 2 at 2.84 Å) and 2 Sb at 2.84 Å", "In": "6 Au (2 at 2.82, 2 at 2.84 and 2 at 2.87 Å) [octahedron]", "Sb": "6 Au at 2.84 Å [octahedron]"}, "shortest_distances_of_other_pairs_Å": {"In–In": 3.98, "In–Sb": 4.0}, "lowest_mixture_of_other_formulas": [{"formula": "Au2InSb", "space_group": "P-6m2", "share_of_atoms": 0.667, "formation_energy_eV_per_atom": -0.167, "structure_is_by_analogy": true}, {"formula": "AuIn", "space_group": "Cmcm", "share_of_atoms": 0.333, "formation_energy_eV_per_atom": -0.28, "structure_is_from": "our own calculations"}], "energy_above_that_mixture_meV_per_atom": 54}, "notes_on_the_results": {"notes": ["The crystal's relaxation began in space group C2/m with 6 atoms in the primitive cell, and ended within 0.03 Å of the higher symmetry of space group Immm.", "Another structure of this formula, one from Alexandria in space group Cmcm, lies 52 meV per atom below the crystal. That structure has a formation energy of −0.202 eV per atom and 22.8 Å³ per atom, and is listed with 12 atoms in its primitive cell. On its own mesh of k-points, that structure's gap is zero in r²SCAN.", "No lower state came from starting with parallel or opposed spins."]}, "run_times": {"relaxation_and_ground_state": ["The learned potential PET-MAD, first guess at the structure, which DFT may not use (6 atoms): 9 s on 4 vCPUs (Intel Xeon).", "r²SCAN single point, 7 runs (6 atoms): from 12 s (224 k-points, light settings) to 26 s (224 k-points, spin-polarised, light settings) on 4 vCPUs (Intel Xeon), summing to 2.2 min.", "r²SCAN single point, 4 runs (12 atoms, spin-polarised, light settings): from 6 s (112 k-points) to 34 s (128 k-points) on 16 vCPUs, summing to 75 s.", "r²SCAN relaxation, 2 runs (6 atoms, 6 steps): 8 s (324 k-points) and 11 s (576 k-points) on 16 vCPUs (AMD EPYC).", "r²SCAN single point with band energies (6 atoms, 320 k-points, bands at 249 k-points): 6 s on 16 vCPUs (AMD EPYC).", "r²SCAN single point with density of states (6 atoms, 135 k-points, 1,080-point k-mesh for the density of states): 17 s on 4 vCPUs (Intel Xeon).", "r²SCAN+SOC single point with density of states (6 atoms, 135 k-points, 1,080-point k-mesh for the density of states): 11 s on 16 vCPUs (AMD EPYC).", "Together these used 40 vCPU-minutes."]}}